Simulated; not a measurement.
{"molecule": "In(OiPr)2", "what": "The cross section and rate for the ionisation of diisopropoxoindium by electrons, with its polarisability, in the gas", "formula": "C6H14InO2", "ligands": {"OiPr": "isopropoxo"}, "about": "Each species is calculated as one molecule in vacuum, in its lowest form found. Molecules are chosen to fill series, and some have never been made.", "series": ["The ions of M(OiPr)2, in the gas", "The ions of In(OiPr)X, in the gas", "The ions of InX2, in the gas", "The ions of InH₂₋ₙ(OiPr)ₙ, in the gas", "The ions of InMe₂₋ₙ(OiPr)ₙ, in the gas", "The ions of InCl₂₋ₙ(OiPr)ₙ, in the gas", "The ions of In(OiPr)ₙ, in the gas"], "method": {"structure": "The lowest form found of the neutral, a doublet, from starts that the learned potential OrbMol-v2 proposed. It was relaxed in ωB97X-D3(BJ), in PySCF.", "cross_section": "The binary-encounter-Bethe (BEB) model of Kim and Rudd (Phys. Rev. A 50, 3954), a formula with no fitted constant, on the binding and kinetic energies of Hartree–Fock orbitals from PySCF 2.15.1. Those are in def2-TZVP. The level with the largest share (99%) of the orbital that ωB97X-D3(BJ)'s ion lacks is moved to ωB97M-V's vertical ionisation energy, as is any that lies above that, and the others keep Hartree–Fock's energies, which are often too deep. The rates depend strongly on those levels, so they're rougher than the peak. It's the total over all the ions that a collision gives, but leaves out excitation followed by autoionisation. Orbitals of like energies are listed together. Atoms beyond Ne have that basis uncontracted, and SBKJC core potentials, after Huo and Kim (Chem. Phys. Lett. 319, 576). Ionisation from those cores is left out.", "on_G₀W₀'s_levels": "The same sum, on ωB97X-D3(BJ)'s orbitals in that basis, with their binding energies from PySCF's G₀W₀ (density-fitted, by analytic continuation), and with no level moved. Each estimates a band of the photoelectron spectrum, without spin–orbit coupling, though beyond about 20 eV a real band often breaks up into satellites. Levels that DFT puts deeper than 40 eV only keep DFT's energies, and are marked so. A level's make-up is Löwdin's, in the free atoms' orbitals. Each spin has levels of its own, which only roughly stand for the ion's multiplets.", "dipole_and_polarisability": "ωB97M-V without its VV10 term, in PySCF, with all electrons in x2c-TZVPPall and diffuse functions. The polarisability is the electronic part alone, from the dipole in small static fields."}, "checks_against_measurements": ["On 13 measured peak cross sections of main-group molecules (etchants, CO2 and halides of Si, Ga, Ge and Sn), BEB on Hartree–Fock's levels is off by a mean of 1.54 Å² (20.6%), and it misses the limits that were set beforehand (20% in values, 50% in their differences, and 85% of those with the right sign). Its mean signed error is -9.8%, and its largest is 3.71 Å². Its differences between related molecules are 38% off, and 10 of the 11 that are clearly not zero have the right sign. On those 13, BEB on G₀W₀'s levels is off by 22.7%, and misses the limits too. On 7 more (alcohols, oxides of nitrogen and C2H2), which are too few to judge, the two are off by 12.5% and 20.6%, or 16.1% and 19.5% with a rough value for SiMe4.", "The rates, and the cross sections away from the peak, aren't checked.", "On 240 measured photoelectron bands up to 20 eV, of 50 small closed-shell molecules with no metal (matched in order), G₀W₀ is off by a mean of 0.24 eV (1.6%) and at most 1.0 eV, which passes the limit of 3% that was set beforehand. On 58 measured first bands of closed shells, many with heavy atoms, G₀W₀ is off by a mean of 0.15 eV (1.3%) and at most 0.5 eV, which passes the limit of 3% that was set beforehand. Radicals' aren't checked.", "On 16 measured polarisabilities (of hydrides, halides, three metallocenes and OsO4), ωB97M-V is off by a mean of 0.31 Å³ (3.6%), which passes the limit of 6% that was set beforehand, as do its trends. It had no case like this one, so this counts as unchecked."], "vertical_ionisation_energy_eV": {"ωB97M-V": 7.82, "PBE0-D3(BJ)": 7.63, "r²SCAN-D4": 7.51, "B2GP-PLYP-D3(BJ)": 7.61}, "Hartree–Fock_orbitals_[binding_eV,kinetic_eV,electrons]": [[8.7, 33.5, 1, "moved to the ionisation energy"], [10.6, 50.8, 1], [11.1, 56.6, 2], [11.3, 46.9, 1], [11.3, 52.7, 2], [11.6, 48.3, 1], [12.3, 39.5, 1], [13.6, 34.2, 4], [13.6, 38.0, 4], [13.9, 41.9, 1], [14.4, 42.8, 1], [14.6, 33.9, 1], [14.7, 27.2, 4], [15.0, 34.3, 1], [16.0, 33.7, 5], [16.4, 35.1, 2], [16.8, 37.9, 1], [17.3, 30.5, 4], [21.1, 40.2, 3], [21.4, 39.5, 1], [25.4, 35.1, 4], [27.3, 76.5, 3], [27.7, 68.5, 1], [28.1, 120.7, 6], [28.4, 95.9, 2], [28.6, 81.5, 2], [35.3, 68.1, 4], [97.6, 89.6, 6], [144.8, 59.7, 2], [305.7, 436.0, 12], [558.2, 794.5, 4]], "BEB_cross_section_Å²": {"8 eV": 0.02, "10 eV": 0.256, "12 eV": 0.688, "15 eV": 2.26, "20 eV": 6.79, "30 eV": 13.8, "50 eV": 20.4, "70 eV": 22.2, "100 eV": 22.1, "200 eV": 18.1, "500 eV": 11.0, "1000 eV": 6.76}, "its_peak": {"eV": 82, "Å²": 22.4}, "BEB_rate_coefficient_for_Maxwellian_electrons_m³_per_s": {"kT = 2 eV": {"value": 4.8e-16, "with_the_methods'_highest_and_lowest_ionisation_energies": [4.8e-16, 5.4e-16]}, "kT = 3 eV": {"value": 3.7e-15, "with_the_methods'_highest_and_lowest_ionisation_energies": [3.7e-15, 3.9e-15]}, "kT = 5 eV": {"value": 2.5e-14, "with_the_methods'_highest_and_lowest_ionisation_energies": [2.5e-14, 2.5e-14]}, "kT = 10 eV": {"value": 1.4e-13, "with_the_methods'_highest_and_lowest_ionisation_energies": [1.4e-13, 1.4e-13]}}, "on_G₀W₀'s_levels": {"G₀W₀_levels_[binding_eV,kinetic_eV,electrons,make-up]": [[8.0, 41.0, 1, "37% In 5s, 33% O 2p"], [9.5, 53.2, 1, "65% O 2p"], [9.5, 60.7, 2, "76% O 2p"], [9.9, 55.4, 2, "66% O 2p, 20% C 2p"], [10.2, 53.1, 1, "57% O 2p"], [10.4, 46.8, 1, "44% O 2p"], [11.1, 42.5, 1, "33% O 2p, 22% C 2p"], [12.7, 34.2, 5, "57% C 2p, 32% H 1s"], [12.7, 38.2, 3, "39% C 2p, 34% H 1s"], [13.0, 44.3, 2, "43% C 2p, 32% O 2p"], [13.9, 27.4, 4, "59% C 2p, 38% H 1s"], [13.9, 33.9, 2, "44% C 2p, 25% H 1s"], [14.6, 32.7, 4, "64% C 2p"], [15.0, 36.5, 2, "52% C 2p, 22% H 1s"], [15.4, 37.2, 2, "46% C 2p, 25% O 2p"], [15.9, 30.7, 4, "59% C 2p, 22% H 1s"], [18.8, 42.3, 2, "29% C 2p, 27% H 1s"], [19.1, 40.6, 2, "25% H 1s, 24% C 2s"], [22.4, 36.2, 4, "48% C 2s, 33% H 1s"], [23.6, 92.2, 2, "57% In 4d"], [24.1, 109.6, 4, "83% In 4d"], [24.4, 120.8, 4, "100% In 4d"], [24.6, 64.2, 4, "36% C 2s, 31% In 4d"], [29.6, 67.8, 4, "60% O 2s"], [85.1, 89.8, 6, "100% In 4p", "DFT's"], [128.2, 60.5, 2, "100% In 4s", "DFT's"], [279.8, 435.5, 12, "99% C 1s", "DFT's"], [522.1, 793.9, 4, "100% O 1s", "DFT's"]], "BEB_cross_section_Å²": {"8 eV": 0.0039, "10 eV": 0.289, "12 eV": 1.18, "15 eV": 3.54, "20 eV": 9.05, "30 eV": 17.1, "50 eV": 24.1, "70 eV": 25.8, "100 eV": 25.4, "200 eV": 20.6, "500 eV": 12.4, "1000 eV": 7.6}, "its_peak": {"eV": 78, "Å²": 25.9}, "BEB_rate_coefficient_for_Maxwellian_electrons_m³_per_s": {"kT = 2 eV": 6.9e-16, "kT = 3 eV": 5.2e-15, "kT = 5 eV": 3.3e-14, "kT = 10 eV": 1.7e-13}, "agreement": "Its first level, at 7.96 eV, is 2% above ωB97M-V's vertical ionisation energy. Its peak is 16% above that on Hartree–Fock's levels, and its rate at kT = 3 eV is 42% above theirs."}, "in_ωB97M-V": {"dipole_moment_D": 2.59, "mean_polarisability_Å³": 19.8}, "atoms_in_ωB97X-D3(BJ)_Å": "In 0.000 0.000 0.000; C -1.004 -1.299 -3.095; C -1.261 -2.087 -1.812; C -0.175 -3.131 -1.558; O -1.425 -1.229 -0.701; H -1.789 -0.542 -3.242; H -0.029 -0.781 -3.037; H -0.983 -1.958 -3.978; H -2.227 -2.618 -1.923; H 0.813 -2.642 -1.475; H -0.375 -3.669 -0.619; H -0.119 -3.866 -2.378; C 1.251 1.286 3.006; C 0.026 1.923 2.352; C 0.399 3.139 1.506; O -0.712 0.978 1.603; H 0.956 0.402 3.591; H 1.974 0.965 2.233; H 1.767 1.994 3.675; H -0.655 2.261 3.157; H -0.498 3.565 1.032; H 0.880 3.923 2.114; H 1.108 2.847 0.709", "run_times": ["ωB97X-D3(BJ) relaxations of a neutral species, with its vibrations, and its single points in four functionals and with spin–orbit coupling, and its ions at that structure, its Hartree–Fock orbitals and its dipole in small fields, in PySCF (23 atoms): 2,654 s on 8 vCPUs (AMD EPYC).", "ωB97X-D3(BJ) single points of a neutral and its cation, with the neutral's Hartree–Fock orbitals and G0W0 levels, in PySCF (23 atoms): 706 s on 8 vCPUs (AMD EPYC)."]}